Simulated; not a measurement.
{"formula": "LaYNiPt", "space_group": "Amm2", "property": "optical response and colour of a metal", "method": {"name": "r²SCAN", "program": "dft", "known_error": "In our tests on 21 metals, its reflectance near 633 nm missed the measured one by 4 percentage points in the median, but by 19 to 28 in copper, TiN and AuAl₂, and in an earlier test by 38 in VN."}, "notes": ["The spectrum is that of independent particles, without local fields or spin–orbit coupling. The free electrons' damping isn't calculated, but taken as 0.1 eV. The transitions between bands are smeared by 0.1 eV, and their lifetimes, which would smooth peaks and dips, are left out.", "A reflectance is a flat surface's at normal incidence, and the colour is that of its mirror reflection in daylight. They and ε are means over polarisations. The film is free-standing and has that mean ε, and the sunlight is AM1.5G. The sphere is far smaller than the wavelength, and a value for a range is a mean over photon energy.", "r²SCAN misplaces the f levels of La, so the transitions from or to them are unreliable.", "The lowest plasmon is taken as the first energy at which ε₁ rises through zero with an ε₂ under 2, or under 5 if that zero is sharp. The strongest peak of energy loss can lie far higher. Over 8 eV ε₁ often grazes zero, so the plasmon can be many eV wide, and another zero could have counted. Its energy hasn't been tested against measurement."], "values": {"unscreened_plasma_energy_of_free_electrons_eV": 4.35, "least_unscreened_plasma_energy_over_polarisations_eV": 3.52, "polarisation_of_plasmon_and_onset": "along a", "lowest_plasmon_eV": 11.77, "interband_onset_eV": null, "reflectance_percent": {"450 nm": 50, "550 nm": 52, "633 nm": 53, "650 nm": 53}, "permittivity_at_633_nm": {"ε1": -0.91, "ε2": 18}, "interband_ε2": {"0.5 eV": 63, "0.75 eV": 35, "1 eV": 20, "1.25 eV": 19, "1.5 eV": 20, "2 eV": 18, "3 eV": 11, "5 eV": 7.3}, "plasmonic_quality_−ε1/ε2_at_633_nm": 0.05, "colour_CIELAB": {"L*": 77, "a*": 0, "b*": 2, "C*": 2}, "sunlight_absorbed_by_an_opaque_piece_percent": 43, "daylight_through_a_10_nm_film_percent": 27, "width_of_hyperbolic_range_eV": 0.0, "absorption_of_a_small_sphere_in_water_um2_per_um3": {"400 to 700 nm": 18, "700 to 1350 nm": 6.7}, "mean_interband_ε2_from_800_to_2500_nm": 29}, "structure": {"cell": {"a": 4.358, "b": 3.836, "c": 10.812}, "sites": [["La", "2a", 0, 0, 0], ["Y", "2b", 0.5, 0, 0.2742], ["Ni", "2b", 0.5, 0, 0.5602], ["Pt", "2a", 0, 0, 0.7198]], "relaxed_in": "r²SCAN", "starting_structure": "a calculated one from the Alexandria database"}, "ground_state": {"method": "r²SCAN", "program": "dft", "energy_above_hull_meV_per_atom": 26, "magnetic_order": "none"}, "notes_on_the_results": {"notes": ["The free electrons' plasma energy is 4.35 eV (4.9 along a, 4.5 along b and 3.5 along c). The plasmon is given for light polarised along a, where the crystal conducts best. That polarisation's ε₁ first rises through zero at 4.15 eV, but with an ε₂ of 7.3 that is too damped to count as a plasmon. The lowest zero that is sharp, or has little loss, is the plasmon at 11.77 eV.", "For light polarised along a, the ε₂ of the transitions between bands is already over 1 at 0.3 eV, the lowest energy that is looked at, so no onset is given. A clear window, in which it stays under 1 just above the plasmon, is looked for only where the plasmon lies under 5 eV.", "At 633 nm, by axis, ε is −3.8 + 19i along a, 0.79 + 17i along b and 0.30 + 18i along c. Depending on the polarisation, it reflects 57% along a, 50% along b and 51% along c, a contrast of 7 points.", "The absorption of a small sphere of it in water has no strong, clear peak between 0.5 and 5 eV, but rises to 69 μm² per μm³ by 5 eV. The sphere's plasmon needs ε₁ near −3.5 and a small ε₂.", "From 1.29 eV to 2.47 eV, ε₁ is negative for one polarisation and positive for another, and that is the widest of several such stretches. But to count as hyperbolic it has to be larger in size than ε₂ in both, and no such range is 0.05 eV wide. Within that stretch it comes nearest at 1.60 eV, where ε is −4.5 + 22i along a, −1.9 + 19i along b and 4.1 + 18i along c."]}, "run_times": {"this_property": ["r²SCAN single point with independent-particle optics (4 atoms, 672 k-points, 336-point k-mesh for the optics, 85 bands, k·p interpolation between the k-points): 52 s on 4 vCPUs (AMD EPYC)."]}}